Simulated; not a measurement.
{"formula": "Th2ScNi2", "space_group": "P4/mbm", "property": "Bader charges", "method": {"name": "r²SCAN, with Bader's analysis of the density", "program": "our DFT code", "known_error": "In our tests on over 100 crystals, our DFT code's and VASP's mean charges of an element differed by 0.01 e in the median, and by about 0.3 e at most, in perchlorates, where our DFT code's match a calculation with all the electrons."}, "notes": ["A Bader charge is not an oxidation state: in a salt it's usually smaller, and in an alloy it also counts how the atoms share the space.", "Our own script averages the atoms' charges, and gives any maximum of the density on a bond between two like atoms of a non-metal or metalloid to those atoms.", "Electrons between the atoms, as in an electride, count as an atom's unless the density has a maximum there.", "The values leave out spin–orbit coupling."], "structure": {"cell": {"a": 7.602, "c": 3.716}, "sites": [["Th", "4g", 0.1739, 0.6739, 0], ["Sc", "2b", 0, 0, 0.5], ["Ni", "4h", 0.3748, 0.8748, 0.5]], "relaxed_in": "r²SCAN", "starting_structure": "a calculated one from the Open Quantum Materials Database"}, "values": {"mean_charges_e": {"Th": 1.04, "Sc": 0.92, "Ni": -1.5}, "mean_basin_volumes_Å3": {"Th": 25.3, "Sc": 16.0, "Ni": 20.4}}, "ground_state": {"method": "r²SCAN", "program": "our DFT code", "energy_above_hull_meV_per_atom": 0, "magnetic_order": "none"}, "run_times": {"this_property": ["Our DFT code, r²SCAN single point with Bader charges (10 atoms, 400 k-points): 38 s on 4 vCPUs (Intel Xeon)."]}}